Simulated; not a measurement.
{"formula": "Sc6MnCu5", "space_group": "Immm", "property": "orbital make-up of the electronic states", "method": {"name": "r²SCAN, with Löwdin's projections of the states", "program": "our DFT code", "known_error": "In our tests on 61 crystals, our DFT code and VASP agreed within 0.05 eV on a centre and 1 point on a share nine times in ten, but another choice of orbitals often changes a share by 10 to 60% of itself, and typically moves a centre by 0.1 eV, or by 0.3 for an early metal's d and 0.7 for a metal's p."}, "notes": ["Our DFT code projects the states on free atoms' orbitals, made orthogonal by Löwdin's method, and our own script averages over energy, so counts and shares are approximate.", "A shell's centre is the mean energy of the middle 80% of its filled states, over all its element's atoms, and its marks are the means around their 10% and 90% points. Its count includes its share of the bonds, so a formally empty shell has one too.", "Energies are from the Fermi level, and states are counted down to −12 eV, or −17 for Sc 3d. A shell may have gaps between its marks, so its centre is a mean and needn't be a level. Weight in a distant band can pull a mark far out, and the centre too.", "Densities of states are of both spins, and are converged to about 5%, except beside narrow peaks and in dips. Those at the Fermi level are averaged over about 0.1 eV, so beside a steep edge they take in its tail.", "The rest of the states lies in shells that aren't named, such as most elements' outer s, or in no orbital, as between the atoms. Most metals' empty p shells aren't projected on, so their neighbours' counts and shares take in part of that weight.", "The d shell of Sc is wide enough to take in part of the neighbours' states, so its weight in the filled states and at the Fermi level can be too high.", "The remaining notes are on the crystal's structure and ground state.", "r²SCAN can give a metal moments that are too large, or that the real one lacks, and can choose the wrong order."], "values": {"filled_shells": {"Sc 3d": {"electrons_per_atom": 2.0, "centre_eV": -1.84, "lower_mark_eV": -4.0, "upper_mark_eV": -0.3}, "Mn 3d": {"electrons_per_atom": 5.5, "centre_eV": -3.53, "lower_mark_eV": -4.2, "upper_mark_eV": -1.5}, "Cu 3d": {"electrons_per_atom": 9.7, "centre_eV": -3.35, "lower_mark_eV": -3.8, "upper_mark_eV": -2.8}}, "states_at_the_fermi_level_per_eV_per_atom": 0.65, "mean_states_per_eV_per_atom_in_ranges_from_the_fermi_level": {"−1.5 to 0 eV": 0.63, "−0.3 to 0 eV": 0.64, "0 to 0.3 eV": 0.69, "0 to 1.5 eV": 0.95}, "shares_at_the_fermi_level_percent": {"Sc 3d": 57, "Cu 3d": 7, "Mn 3d": 6, "the rest": 30}, "states_at_the_fermi_level_per_eV_per_atom_of_its_element": {"Sc 3d": 0.74, "Mn 3d": 0.46, "Cu 3d": 0.11}}, "structure": {"cell": {"a": 4.596, "b": 6.515, "c": 13.94}, "sites": [["Sc", "4g", 0, 0.2608, 0], ["Sc", "8l", 0, 0.2468, 0.3285], ["Mn", "2b", 0, 0.5, 0.5], ["Cu", "2c", 0.5, 0.5, 0], ["Cu", "4i", 0, 0, 0.1527], ["Cu", "4j", 0.5, 0, 0.3367]], "relaxed_in": "r²SCAN", "starting_structure": "a calculated one from the Alexandria database"}, "ground_state": {"method": "r²SCAN", "program": "our DFT code", "energy_above_hull_meV_per_atom": 37, "magnetic_order": "antiferromagnetic"}, "notes_on_the_results": {"notes": ["Within 1.5 eV of the Fermi level the density of states, per eV and atom and averaged over about 0.1 eV, is highest (1.59) at +0.70 eV. It stays above half of that from +0.23 to +0.93 eV. Within 1.5 eV of the Fermi level it is lowest (0.22) at +1.10 eV."]}, "run_times": {"this_property": ["Our DFT code, r²SCAN single point with density of states (24 atoms, 144 k-points, 700-point k-mesh for the density of states, spin-polarised): 2.5 min on 16 vCPUs (AMD EPYC)."]}}